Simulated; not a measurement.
{"formula": "K2LiCrH6", "space_group": "P-3m1", "property": "electric field gradients and quadrupole couplings", "method": {"name": "r²SCAN", "program": "dft", "known_error": "In our tests on 74 crystals, none a known magnet or with a U, 83 quadrupole couplings lay typically 10% from the measured ones, but small ones can be far off, and in four salts with nearly degenerate d orbitals Fe's Mössbauer splittings were mostly 1.6 to 3 times too large."}, "notes": ["The gradients are for atoms at rest. Vzz is the tensor's principal value of largest size. A coupling is the size of eQVzz/h, for the isotope's tabulated quadrupole moment Q (Stone, IAEA, INDC(NDS)-0833, 2021).", "The gradients are those of the magnetic state, whose order, uneven filling of the orbitals or slight distortion can give a site a gradient or an asymmetry that the structure's symmetry forbids. Where it makes a site's atoms differ, the largest is given. An NQR line leaves out the hyperfine field of that order, which would split it.", "Our tests had no ²H.", "The remaining notes are on the crystal's structure and ground state.", "r²SCAN can choose the wrong magnetic order, or give one to a crystal that really has none."], "caution": "The crystal's structure or ground state is in some doubt; see the notes after the results.", "structure": {"cell": {"a": 5.71, "c": 4.943}, "sites": [["K", "2d", "1/3", "2/3", 0.2673], ["Li", "1a", 0, 0, 0], ["Cr", "1b", 0, 0, 0.5], ["H", "6i", 0.1392, 0.8608, 0.7153]], "relaxed_in": "r²SCAN", "starting_structure": "a calculated one, made by putting other elements into a structure from the Materials Project or the Crystallography Open Database and relaxing it with the learned potential PET-OMat"}, "values": {"sites": {"K": {"Vzz_1e21_V_per_m2": 1.78, "asymmetry": 0.0, "isotope": "39K", "quadrupole_coupling_size_MHz": 2.59, "highest_NQR_line_MHz": 1.29}, "Li": {"Vzz_1e21_V_per_m2": -0.131, "asymmetry": 0.0, "Vzz_axis": "along c", "isotope": "7Li", "quadrupole_coupling_size_MHz": 0.127, "highest_NQR_line_MHz": 0.063}, "Cr": {"Vzz_1e21_V_per_m2": -0.74, "asymmetry": 0.0, "isotope": "53Cr", "quadrupole_coupling_size_MHz": 2.69, "highest_NQR_line_MHz": 1.34}, "H": {"Vzz_1e21_V_per_m2": 0.58, "asymmetry": 0.26, "isotope": "2H", "quadrupole_coupling_size_MHz": 0.04, "highest_NQR_line_MHz": 0.032}}}, "ground_state": {"method": "r²SCAN", "program": "dft", "energy_above_hull_meV_per_atom": 0, "magnetic_order": "antiferromagnetic"}, "notes_on_the_results": {"notes": ["The remaining notes are on the crystal's structure and ground state.", "Without a U, the gap in r²SCAN of a compound with moments on an open d shell can be several times too narrow."]}, "run_times": {"this_property": ["r²SCAN single point with electric field gradients (20 atoms, 192 k-points, spin-polarised): 12 s on 16 vCPUs (Intel Xeon)."]}}